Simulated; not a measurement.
{"formula": "Sr3Al4", "space_group": "Immm", "property": "optical response and colour of a metal", "method": {"name": "r²SCAN", "program": "dft", "known_error": "In our tests on 21 metals, its reflectance near 633 nm missed the measured one by 4 percentage points in the median, but by 19 to 28 in copper, TiN and AuAl₂, and in an earlier test by 38 in VN."}, "notes": ["The spectrum is that of independent particles, without local fields or spin–orbit coupling. The free electrons' damping isn't calculated, but taken as 0.1 eV. The transitions between bands are smeared by 0.1 eV, and their lifetimes, which would smooth peaks and dips, are left out.", "A reflectance is a flat surface's at normal incidence, and the colour is that of its mirror reflection in daylight. They and ε are means over polarisations. The film is free-standing and has that mean ε, and the sunlight is AM1.5G. The sphere is far smaller than the wavelength, and a value for a range is a mean over photon energy. The dip is the lowest clear local minimum from 390 to 750 nm, and its place is only rough.", "The lowest plasmon is taken as the first energy at which ε₁ rises through zero with an ε₂ under 2, or under 5 if that zero is sharp. The strongest peak of energy loss can lie far higher. Over 8 eV ε₁ often grazes zero, so the plasmon can be many eV wide, and another zero could have counted. Its energy hasn't been tested against measurement."], "values": {"unscreened_plasma_energy_of_free_electrons_eV": 2.72, "least_unscreened_plasma_energy_over_polarisations_eV": 2.11, "polarisation_of_plasmon_and_onset": "along b", "lowest_plasmon_eV": 11.2, "interband_onset_eV": null, "reflectance_percent": {"450 nm": 44, "550 nm": 43, "633 nm": 52, "650 nm": 54}, "permittivity_at_633_nm": {"ε1": -3.9, "ε2": 11}, "dip_in_reflectance": {"wavelength_nm": 410, "reflectance_percent": 39}, "interband_ε2": {"0.5 eV": 27, "0.75 eV": 26, "1 eV": 20, "1.25 eV": 22, "1.5 eV": 24, "2 eV": 10, "3 eV": 7.9, "5 eV": 4.7}, "plasmonic_quality_−ε1/ε2_at_633_nm": 0.37, "colour_CIELAB": {"L*": 73, "a*": 5, "b*": 1, "C*": 5}, "sunlight_absorbed_by_an_opaque_piece_percent": 49, "daylight_through_a_10_nm_film_percent": 40, "width_of_hyperbolic_range_eV": 0.0, "absorption_of_a_small_sphere_in_water_um2_per_um3": {"400 to 700 nm": 24, "700 to 1350 nm": 6.2}, "mean_interband_ε2_from_800_to_2500_nm": 23}, "structure": {"cell": {"a": 4.531, "b": 4.856, "c": 19.995}, "sites": [["Sr", "2a", 0, 0, 0], ["Sr", "4j", 0.5, 0, 0.184], ["Al", "4i", 0, 0, 0.4345], ["Al", "4j", 0.5, 0, 0.3679]], "relaxed_in": "r²SCAN", "starting_structure": "a calculated one from the Alexandria database"}, "ground_state": {"method": "r²SCAN", "program": "dft", "energy_above_hull_meV_per_atom": 48, "magnetic_order": "none"}, "notes_on_the_results": {"notes": ["The free electrons' plasma energy is 2.72 eV (3.0 along a, 3.0 along b and 2.1 along c). The plasmon is given for light polarised along b, where the crystal conducts best. That polarisation's ε₁ first rises through zero at 0.72 eV, but with an ε₂ of 10 that is too damped to count as a plasmon. The lowest zero that is sharp, or has little loss, is the plasmon at 11.20 eV. By axis, the lowest plasmons are: none under 8 eV (a zero at 0.47 eV is too damped) along a, none under 8 eV (a zero at 0.72 eV is too damped) along b and 2.95 eV (a zero at 0.28 eV is too damped) along c.", "Up to 8 eV, the mean ε₂ of the transitions between bands has a local peak of 24 at 1.5 eV. For light polarised along b, the ε₂ of the transitions between bands is already over 1 at 0.3 eV, the lowest energy that is looked at, so no onset is given. A clear window, in which it stays under 1 just above the plasmon, is looked for only where the plasmon lies under 5 eV.", "At 633 nm, by axis, ε is −3.9 + 11i along a, 0.17 + 8.9i along b and −7.9 + 12i along c. Depending on the polarisation, it reflects 53% along a, 40% along b and 62% along c, a contrast of 22 points.", "The absorption of a small sphere of it in water has no strong, clear peak between 0.5 and 5 eV, but rises to 121 μm² per μm³ by 5 eV. The sphere's plasmon needs ε₁ near −3.5 and a small ε₂.", "From 1.94 eV to 4.19 eV, ε₁ is negative for one polarisation and positive for another, and that is the widest of several such stretches. But to count as hyperbolic it has to be larger in size than ε₂ in both, and no such range is 0.05 eV wide. Within that stretch it comes nearest at 2.64 eV, where ε is −2.1 + 12i along a, 4.4 + 6.8i along b and −5.0 + 7.4i along c."]}, "run_times": {"this_property": ["r²SCAN single point with independent-particle optics (7 atoms, 320 k-points, 160-point k-mesh for the optics, 98 bands, k·p interpolation between the k-points): 62 s on 4 vCPUs (AMD EPYC)."]}}